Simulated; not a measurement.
{"material": "amorphous ZrO₂", "defect": "Tl in place of Zr", "method": "These results are calculated by density functional theory, in the hybrid HSE06 unless a key names another functional. The film is modelled by 6 periodic cells, with no surface, which were chosen from 12 for a low energy and a wide gap. First the learned potential PET-MAD-S 1.6 quenched them from the melt at about 70 K/ps, with springs to keep hot anions from pairing. r²SCAN then aged each by keeping whichever of over 100 local disturbances lowered it, and r²SCAN+rVV10 relaxed it to zero stress. Plain r²SCAN then relaxed its atoms once more. Each site is a random Zr atom of a cell. The film only relaxes about the defect, and isn't melted or annealed with it, so an impurity that was there during growth may be bonded otherwise. Our plane-wave PAW DFT code relaxed each charge at fixed volume and spin, first in r²SCAN (500 eV) from distorted starts and from the neighbouring charges' structures, and then in HSE06 (450 eV) from the best of those, at Γ. Spin–orbit coupling and zero-point motion are left out. Charged cells have Kumagai and Oba's correction, and vertical levels that of Gake et al., both in our own code, with the film's dielectric constants from perturbation theory in r²SCAN, at Γ in one to three of its cells.", "known_error": "In our tests, mostly on vacancies, H and main-group guests in oxides and nitrides, a site's thermodynamic level in HSE06 moved by 0.05 eV in VASP at the same structures (root mean square), by 0.2 in a cell four times as large, and by 0.2 with 60% more starts, which moved a mean of six sites by 0.1. Most hardly moved, and a few by 1 eV or more. Those starts moved HSE06's vertical levels by 0.4 eV, and formation energies in both HSE06 and r²SCAN by 0.2, apart from two sites in Si₃N₄. Where we compared them, HSE06's gaps of such cells lay from about 1.5 eV under measured ones (SiO₂ and AlN) to about 1 over (Nb₂O₅), so whether a level near an edge is in a real film's gap isn't settled.", "check_against_measurements": "In HSE06, eleven vertical levels in amorphous oxides were 0.9 eV from measured absorption, photoemission and detrapping energies (root mean square), which misses our bar of 0.6, though an absorption also has the attraction that these leave out. The error in a change was 1.2 eV, against 2.1 for predicting none. HSE06's thermodynamic levels in two silicate glasses failed against redox potentials in melts: under 80% of pairs were in order, and changes were worse than predicting none. A melt compensates each charge and these cells don't, and the errors follow the defect's charge, by about 1 eV for each unit.", "definitions": "A level is the Fermi level at which two relaxed charges are equal in energy, whatever barrier lies between them. A vertical level keeps the atoms of its first charge, and has no attraction between electron and hole. Each method's edges are its own highest filled and lowest empty levels of the same cell with nothing added. They can be tail states, and they and the film's own traps can lie on the miscoordinated atoms that a fast quench leaves. U is the level at which a charge gains an electron less that at which it loses one. It is given only at sites where every carrier is on or beside the defect, and the spin on the Tl changes in both steps with no bond between anions made or broken, so its mean needn't be the difference of the mean levels. A carrier counts as spread if under about half of it lies in a sphere of 15 atoms' volume. So small a cell can't hold a shallow, hydrogen-like state. A state with no unpaired electron is spin-restricted. Each method has its own state of each charge, which is the lowest that it found, except that one with a spread carrier has to be 0.7 eV lower to count, and one with a carrier trapped elsewhere 0.5 eV. Charges that weren't tried can be lower, as the film itself can trap further carriers. A bond is any contact within 0.45 Å of the covalent radii's sum that no third atom bridges at over 80°. Formation energies have the Fermi level at the method's own valence edge, and exchange atoms with hcp Tl and ω-Zr. They leave out what the glass itself gained, where undoing the defect shows a gain. If the Tl held all the change, its formal valence would be the charge plus 4.", "charges_tried": ["0", "−1", "−2", "−3"], "sites": 6, "levels": [{"charges": "0/−1", "above_valence_edge_in_hse06_ev": {"mean": 1.12, "standard_deviation": 0.26, "sites": 6}, "below_conduction_edge_in_hse06_ev": {"mean": 4.09, "standard_deviation": 0.29, "sites": 6}, "above_valence_edge_by_site_in_hse06_ev": [0.85, 0.95, 1.49, 0.89, 1.27, 1.29], "above_valence_edge_in_r2scan_ev": {"mean": 0.46, "standard_deviation": 0.26, "sites": 6}, "notes_on_hse06": ["At all 6 sites the spin changes on the atoms beside the Tl, and hardly on the Tl itself."]}, {"charges": "−1/−2", "above_valence_edge_in_hse06_ev": {"mean": 3.75, "standard_deviation": 0.57, "sites": 6}, "below_conduction_edge_in_hse06_ev": {"mean": 1.46, "standard_deviation": 0.51, "sites": 6}, "above_valence_edge_by_site_in_hse06_ev": [3.48, 4.21, 3.07, 3.31, 3.84, 4.58], "above_valence_edge_in_r2scan_ev": {"mean": 2.83, "standard_deviation": 0.61, "sites": 6}}, {"charges": "−2/−3", "above_valence_edge_in_hse06_ev": {"mean": 2.75, "standard_deviation": 0.4, "sites": 6}, "below_conduction_edge_in_hse06_ev": {"mean": 2.45, "standard_deviation": 0.39, "sites": 6}, "above_valence_edge_by_site_in_hse06_ev": [3.24, 2.69, 2.19, 2.71, 2.5, 3.18], "above_valence_edge_in_r2scan_ev": {"mean": 1.98, "standard_deviation": 0.36, "sites": 6}}, {"charges": "−1/−3", "above_valence_edge_in_hse06_ev": {"mean": 3.25, "standard_deviation": 0.42, "sites": 6}, "below_conduction_edge_in_hse06_ev": {"mean": 1.96, "standard_deviation": 0.37, "sites": 6}, "above_valence_edge_by_site_in_hse06_ev": [3.36, 3.45, 2.63, 3.01, 3.17, 3.88], "above_valence_edge_in_r2scan_ev": {"mean": 2.4, "standard_deviation": 0.42, "sites": 6}}], "vertical_levels": [{"from_charge": "0", "to_charge": "−1", "above_valence_edge_in_hse06_ev": {"mean": 2.72, "standard_deviation": 0.43, "sites": 6}, "below_conduction_edge_in_hse06_ev": {"mean": 2.49, "standard_deviation": 0.42, "sites": 6}, "above_valence_edge_by_site_in_hse06_ev": [2.26, 2.53, 2.94, 2.3, 2.92, 3.35]}, {"from_charge": "−1", "to_charge": "0", "above_valence_edge_in_hse06_ev": {"mean": 0.16, "standard_deviation": 0.11, "sites": 4}, "below_conduction_edge_in_hse06_ev": {"mean": 5.09, "standard_deviation": 0.18, "sites": 4}, "above_valence_edge_by_site_in_hse06_ev": [null, 0.11, 0.32, null, 0.08, 0.11], "notes_on_hse06": ["At 2 of the 6 sites there is no value, as a carrier lay away from the defect, the orbital nearest the gap wasn't the defect's, the changed state wasn't found on it, or a calculation failed. The mean leaves such sites out."]}, {"from_charge": "−1", "to_charge": "−2", "above_valence_edge_in_hse06_ev": {"mean": 5.04, "standard_deviation": 0.3, "sites": 5}, "below_conduction_edge_in_hse06_ev": {"mean": 0.17, "standard_deviation": 0.25, "sites": 5}, "above_valence_edge_by_site_in_hse06_ev": [4.75, 5.46, 5.19, 4.74, 5.04, null], "notes_on_hse06": ["At 2 of the 6 sites it lies within the conduction band.", "At 1 of the 6 sites there is no value, as a carrier lay away from the defect, the orbital nearest the gap wasn't the defect's, the changed state wasn't found on it, or a calculation failed. The mean leaves such sites out."]}, {"from_charge": "−2", "to_charge": "−1", "above_valence_edge_in_hse06_ev": {"mean": 2.23, "standard_deviation": 0.72, "sites": 6}, "below_conduction_edge_in_hse06_ev": {"mean": 2.98, "standard_deviation": 0.67, "sites": 6}, "above_valence_edge_by_site_in_hse06_ev": [2.29, 2.84, 1.42, 1.89, 1.66, 3.31]}, {"from_charge": "−2", "to_charge": "−3", "above_valence_edge_in_hse06_ev": {"mean": 4.2, "standard_deviation": 0.67, "sites": 6}, "below_conduction_edge_in_hse06_ev": {"mean": 1.01, "standard_deviation": 0.61, "sites": 6}, "above_valence_edge_by_site_in_hse06_ev": [4.34, 4.83, 3.38, 3.93, 3.64, 5.06]}, {"from_charge": "−3", "to_charge": "−2", "above_valence_edge_in_hse06_ev": {"mean": 1.6, "standard_deviation": 0.4, "sites": 6}, "below_conduction_edge_in_hse06_ev": {"mean": 3.61, "standard_deviation": 0.42, "sites": 6}, "above_valence_edge_by_site_in_hse06_ev": [2.18, 1.07, 1.29, 1.59, 1.56, 1.9]}], "u_by_charge_in_hse06_ev": {"−2": {"mean": -1.0, "standard_deviation": 0.51, "sites": 6}}, "states_in_hse06": [{"charge": "0", "sites_by_where_its_carriers_lie": {"on or beside the defect": 6}, "sites_where_it_is_the_lowest_of_the_charges_tried_somewhere_in_the_gap": 6, "sites_by_unpaired_electrons": {"1": 6}, "sites_by_element_with_most_spin": {"O": 6}, "spin_on_the_added_Tl_where_the_state_has_unpaired_electrons": {"mean": 0.0, "standard_deviation": 0.0, "sites": 6}, "bonds_of_the_added_Tl": {"O": {"mean_number": 6.2, "mean_length_angstrom": 2.27}}, "formation_energy_in_r2scan_ev": {"mean": 10.35, "standard_deviation": 0.36, "sites": 6}}, {"charge": "−1", "sites_where_it_is_the_lowest_of_the_charges_tried_somewhere_in_the_gap": 6, "sites_by_unpaired_electrons": {"0": 6}, "bonds_of_the_added_Tl": {"O": {"mean_number": 6.3, "mean_length_angstrom": 2.28}}, "formation_energy_in_r2scan_ev": {"mean": 10.81, "standard_deviation": 0.5, "sites": 6}}, {"charge": "−2", "sites_by_where_its_carriers_lie": {"on or beside the defect": 6}, "sites_where_it_is_the_lowest_of_the_charges_tried_somewhere_in_the_gap": 0, "sites_by_unpaired_electrons": {"1": 6}, "sites_by_element_with_most_spin": {"Tl": 6}, "spin_on_the_added_Tl_where_the_state_has_unpaired_electrons": {"mean": 0.4, "standard_deviation": 0.02, "sites": 6}, "bonds_of_the_added_Tl": {"O": {"mean_number": 4.5, "mean_length_angstrom": 2.37}, "Zr": {"mean_number": 0.2, "mean_length_angstrom": 3.35}}, "formation_energy_in_r2scan_ev": {"mean": 13.63, "standard_deviation": 0.99, "sites": 6}}, {"charge": "−3", "sites_by_where_its_carriers_lie": {"on or beside the defect": 6}, "sites_where_it_is_the_lowest_of_the_charges_tried_somewhere_in_the_gap": 6, "sites_by_unpaired_electrons": {"0": 6}, "bonds_of_the_added_Tl": {"O": {"mean_number": 2.0, "mean_length_angstrom": 2.44}, "Zr": {"mean_number": 0.7, "mean_length_angstrom": 3.16}}, "formation_energy_in_r2scan_ev": {"mean": 15.61, "standard_deviation": 1.16, "sites": 6}}], "film": {"cells": 6, "atoms_in_a_cell": {"O": 72, "Zr": 36}, "atoms_of_all_its_cells_by_number_of_bonds_in_r2scan": {"O": {"2": 12, "3": 262, "4": 156, "5": 2}, "Zr": {"5": 6, "6": 79, "7": 109, "8": 21, "9": 1}}, "density_in_r2scan_rvv10_g_per_cm3": 5.51, "static_dielectric_constant_in_r2scan": 21.55, "electronic_dielectric_constant_in_r2scan": 4.72, "gap_in_hse06_ev": 5.21, "gap_in_r2scan_ev": 4.05, "cells_found_to_trap_one_hole_stably_with_nothing_added_in_hse06": "6 of 6", "level_of_that_hole_above_valence_edge_in_hse06_ev": {"mean": 0.97, "standard_deviation": 0.06, "sites": 6}, "cells_found_to_trap_one_electron_stably_with_nothing_added_in_hse06": "6 of 6", "level_of_that_electron_above_valence_edge_in_hse06_ev": {"mean": 4.61, "standard_deviation": 0.12, "sites": 6}}, "run_times": ["a batch of r²SCAN relaxations in our DFT code, 97 runs (108 atoms): 10 to 826 s each on 16 vCPUs (AMD EPYC).", "a batch of HSE06 relaxations in our DFT code, 39 runs (108 atoms): 40 to 1,158 s each on 16 vCPUs (AMD EPYC, Intel Xeon).", "a batch of HSE06 single points in our DFT code, 6 runs (108 atoms): 231 to 402 s each on 16 vCPUs (AMD EPYC)."]}